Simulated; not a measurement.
{"formula": "Fe6O5F7", "space_group": "C2", "property": "band gap", "method": {"name": "HSE06, without phonons or spin–orbit coupling", "program": "dft", "known_error": "In our tests on 44 magnetic insulators of 3d metals, HSE06 missed the measured gap, mostly an edge of absorption, by 0.7 eV on average, and was usually too wide."}, "notes": ["The least direct gap is taken within one spin.", "HSE06's band edges were sought on its k-mesh, at points where the ground state's bands lie at or near their edges, and where its own levels pointed to a narrower gap. So a place that symmetry doesn't fix is usually taken from those bands, and is only rough.", "Coordinates of k are in the reciprocal axes of the conventional cell.", "The remaining notes are on the crystal's structure and ground state.", "r²SCAN+U can choose the wrong magnetic order, or give one to a crystal that really has none."], "values": {"band_gap_eV": 1.62, "gap_type": "indirect", "valence_top_at": "zone-boundary point k = (0, 1, 0.5)", "conduction_bottom_at": "zone-boundary point k = (0, 0, 0.5)", "least_direct_gap_eV": 1.66, "least_direct_gap_at": "near k = (0.04, 0.46, 0.5)", "sizes_of_the_largest_moments_within_atomic_spheres_μB": {"Fe": 3.94, "O": 0.29}}, "structure": {"cell": {"a": 6.475, "b": 6.797, "c": 9.166, "beta": 90.49}, "sites": [["Fe", "2a", 0, 0, 0], ["Fe", "2b", 0, 0.5337, 0.5], ["Fe", "4c", 0.0122, 0.0385, 0.6548], ["Fe", "4c", 0.0347, 0.544, 0.1591], ["O", "2a", 0, 0.7243, 0], ["O", "4c", 0.1808, 0.034, 0.8352], ["O", "4c", 0.1994, 0.0374, 0.4964], ["F", "2a", 0, 0.3348, 0], ["F", "4c", 0.0078, 0.3348, 0.3156], ["F", "4c", 0.0069, 0.7384, 0.3193], ["F", "4c", 0.2138, 0.0288, 0.1651]], "relaxed_in": "r²SCAN+U (U = 2.5 eV on Fe)", "starting_structure": "a calculated one from the Materials Project"}, "ground_state": {"method": "r²SCAN+U", "program": "dft", "energy_above_hull_meV_per_atom": 34, "band_gap_eV": 1.12, "magnetic_order": "ferrimagnetic"}, "notes_on_the_results": {"notes": ["Both edges belong to the majority spin."]}, "run_times": {"this_property": ["HSE06 single point with band energies (18 atoms, 45 k-points, bands at 7 k-points, spin-polarised): 77 s on 16 vCPUs (AMD EPYC)."]}}